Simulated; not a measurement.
{"formula": "TaPt3", "space_group": "P2_1/m", "property": "relaxed structure and ground state", "method": {"name": "r²SCAN+rVV10", "program": "dft", "spin_orbit_shift_from": {"band gap": "r²SCAN+rVV10+SOC", "formation energy": "r²SCAN+rVV10+SOC"}, "in_general": "The crystal is relaxed with density functional theory in a plane-wave PAW code, using r²SCAN+rVV10, with spin. That is r²SCAN, a meta-GGA functional, with the nonlocal rVV10 term for dispersion forces. DFT starts from a learned potential's guess (PET-MAD or PET-OMat) where that lies near the starting structure, and from the starting structure too where the guess goes far. A few collinear magnetic orders are tried wherever a moment survives, and the relaxation keeps the starting symmetry unless such an order lowers it. All this is at 0 K, for perfectly ordered crystals, without zero-point energy, spin–orbit coupling or a Hubbard U."}, "structure": {"cell": {"a": 4.876, "b": 5.546, "c": 9.293, "beta": 100.6}, "sites": [["Ta", "2e", 0.1213, 0.25, 0.3776], ["Ta", "2e", 0.2876, 0.25, 0.8729], ["Pt", "2e", 0.7077, 0.25, 0.1282], ["Pt", "2e", 0.8917, 0.25, 0.6243], ["Pt", "4f", 0.2086, 0.0013, 0.1228], ["Pt", "4f", 0.38, -0.0013, 0.6258]], "relaxed_in": "r²SCAN+rVV10", "starting_structure": "a measured one from the Crystallography Open Database", "before_relaxation": {"space_group": "P2_1/m", "cell": {"a": 4.869, "b": 5.537, "c": 9.267, "beta": 100.59}, "sites": [["Ta", "2e", 0.125, 0.25, 0.375], ["Ta", "2e", 0.2917, 0.25, 0.875], ["Pt", "2e", 0.7083, 0.25, 0.125], ["Pt", "2e", 0.875, 0.25, 0.625], ["Pt", "4f", 0.2083, 0, 0.125], ["Pt", "4f", 0.375, 0, 0.625]]}}, "values": {"volume_Å3_per_atom": 15.44, "density_g_per_cm3": 20.6, "formation_energy_eV_per_atom": -0.775, "cohesive_energy_eV_per_atom": 7.45, "band_gap_eV": 0.0, "formation_energy_with_spin_orbit_eV_per_atom": -0.756, "band_gap_with_spin_orbit_eV": 0.0, "magnetic_order": "none"}, "measured": ["Measured at an unlisted temperature: a = 4.869 Å, b = 5.537 Å, c = 9.267 Å and β = 100.59° (Transactions of the Metallurgical Society of AIME 233, 855, 1965; COD 1523695). The relaxed volume is 0.6% larger. In the measured cell, the relaxed fractional coordinates put every atom within 0.09 Å of its measured place."], "notes_on_the_results": {"notes": ["Relaxed TaPt₃: space group P2_1/m, 16 atoms in the primitive cell, 15.44 Å³ per atom, 20.60 g/cm³", "Neighbours: Ta1 has 12 Pt at 2.73 to 2.84 Å [anticuboctahedron]. Ta2 has 12 Pt at 2.72 to 2.84 Å [cuboctahedron]. Pt1 has 8 Pt (2 at 2.77, 2 at 2.79 and 4 at 2.81 Å) and 4 Ta (2 at 2.77, 1 at 2.78 and 1 at 2.84 Å) [cuboctahedron]. Pt2 has 4 Ta (1 at 2.72, 1 at 2.73 and 2 at 2.77 Å) and 8 Pt at 2.76 to 2.86 Å [anticuboctahedron]. Pt3 has 8 Pt at 2.76 to 2.85 Å and 4 Ta at 2.79 to 2.84 Å [cuboctahedron]. Pt4 has 8 Pt at 2.76 to 2.86 Å and 4 Ta (2 at 2.79 and 2 at 2.80 Å) [anticuboctahedron]. The shortest Ta–Ta distance is 3.91 Å.", "Formation energy: −0.775 eV per atom, from bcc Ta (space group Im-3m) and fcc Pt (space group Fm-3m).", "Cohesive energy: 7.45 eV per atom, from free atoms. The elements' own are Ta 8.34, Pt 6.12. The calculated values leave out spin–orbit coupling, which lowers the cohesive energy of this crystal by 0.53 eV per atom, to 6.92. That estimate combines the change in its formation energy with those in the elements' own cohesive energies.", "Magnetism: no moments. No lower state came from starting with parallel spins.", "Band gap (r²SCAN+rVV10): none, so it is a metal. The density of states at the Fermi level, averaged over about 0.1 eV, is 0.32 per eV per atom.", "In r²SCAN+rVV10 it is a metal with spin–orbit coupling and without it. The coupling lowers the density of states at the Fermi level by 0.01 per eV per atom, to 0.31.", "In r²SCAN+rVV10 the coupling raises the formation energy by 0.019 eV per atom, to −0.756."]}, "run_times": {"this_calculation": ["The learned potential PET-MAD, first guess at the structure, which DFT may not use (16 atoms): 11 s on 4 vCPUs (AMD EPYC).", "r²SCAN+rVV10 single point (16 atoms, 36 k-points, spin-polarised): 33 s on 4 vCPUs (Intel Xeon).", "r²SCAN+rVV10 single point, 4 runs (16 atoms): from 5 s (140 k-points, light settings) to 14 s (400 k-points) on 16 vCPUs (AMD EPYC), summing to 35 s.", "r²SCAN+rVV10 relaxation, 2 runs (16 atoms, 5 steps): 12 s (168 k-points) and 22 s (400 k-points) on 16 vCPUs (AMD EPYC).", "r²SCAN+rVV10 single point with band energies (16 atoms, 192 k-points, bands at 261 k-points): 73 s on 16 vCPUs (Intel Xeon).", "r²SCAN+rVV10 single point with density of states (16 atoms, 72 k-points, 576-point k-mesh for the density of states): 15 s on 16 vCPUs (AMD EPYC).", "r²SCAN+rVV10+SOC single point with density of states (16 atoms, 72 k-points, 576-point k-mesh for the density of states): 2.7 min on 16 vCPUs (Intel Xeon).", "Together these used 87 vCPU-minutes."]}}